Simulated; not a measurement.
{"formula": "Ti12AuGa3", "space_group": "Pmmm", "property": "orbital make-up of the electronic states", "method": {"name": "r²SCAN, with Löwdin's projections of the states", "program": "our DFT code", "known_error": "In our tests on 61 crystals, our DFT code and VASP agreed within 0.05 eV on a centre and 1 point on a share nine times in ten, but another choice of orbitals often changes a share by 10 to 60% of itself, and typically moves a centre by 0.1 eV, or by 0.3 for an early metal's d and 0.7 for a metal's p."}, "notes": ["Our DFT code projects the states on free atoms' orbitals, made orthogonal by Löwdin's method, and our own script averages over energy, so counts and shares are approximate.", "A shell's centre is the mean energy of the middle 80% of its filled states, over all its element's atoms, and its marks are the means around their 10% and 90% points. Its count includes its share of the bonds, so a formally empty shell has one too.", "Energies are from the Fermi level, and states are counted down to −12 eV, or −17 for Ti 3d, Ga 4s and Ga 4p. A shell may have gaps between its marks, so its centre is a mean and needn't be a level. Weight in a distant band can pull a mark far out, and the centre too.", "Densities of states are of both spins, and are converged to about 5%, except beside narrow peaks and in dips. Those at the Fermi level are averaged over about 0.1 eV, so beside a steep edge they take in its tail.", "The rest of the states lies in shells that aren't named, such as most elements' outer s, or in no orbital, as between the atoms. Most metals' empty p shells aren't projected on, so their neighbours' counts and shares take in part of that weight.", "These states are calculated without spin–orbit coupling, which would split Au 5d."], "caution": "The crystal's structure or ground state is in some doubt; see the notes after the results.", "structure": {"cell": {"a": 5.061, "b": 5.071, "c": 10.139}, "sites": [["Ti", "2i", 0.2515, 0, 0], ["Ti", "2j", 0.249, 0, 0.5], ["Ti", "2r", 0, 0.5, 0.1246], ["Ti", "2r", 0, 0.5, 0.3754], ["Ti", "4v", 0.5, 0.251, 0.2507], ["Au", "1f", 0.5, 0.5, 0], ["Ga", "1h", 0.5, 0.5, 0.5], ["Ga", "2q", 0, 0, 0.2494]], "relaxed_in": "r²SCAN", "starting_structure": "a calculated one from the Alexandria database"}, "values": {"filled_shells": {"Ti 3d": {"electrons_per_atom": 3.0, "centre_eV": -1.25, "lower_mark_eV": -3.6, "upper_mark_eV": -0.3}, "Au 5d": {"electrons_per_atom": 9.4, "centre_eV": -5.69, "lower_mark_eV": -5.8, "upper_mark_eV": -5.1}, "Ga 4s": {"electrons_per_atom": 1.2, "centre_eV": -7.0, "lower_mark_eV": -7.9, "upper_mark_eV": -4.4}, "Ga 4p": {"electrons_per_atom": 2.8, "centre_eV": -2.52, "lower_mark_eV": -4.1, "upper_mark_eV": -1.0}}, "states_at_the_fermi_level_per_eV_per_atom": 0.65, "mean_states_per_eV_per_atom_in_ranges_from_the_fermi_level": {"−1.5 to 0 eV": 1.18, "−0.3 to 0 eV": 0.84, "0 to 0.3 eV": 0.96, "0 to 1.5 eV": 1.01}, "shares_at_the_fermi_level_percent": {"Ti 3d": 85, "Ga 4p": 5, "the rest": 9}, "states_at_the_fermi_level_per_eV_per_atom_of_its_element": {"Ti 3d": 0.73, "Au 5d": 0.049, "Ga 4s": 0.016, "Ga 4p": 0.16}}, "ground_state": {"method": "r²SCAN", "program": "our DFT code", "energy_above_hull_meV_per_atom": 0, "magnetic_order": "antiferromagnetic", "kind_of_order_is_decided_in_this_method": false}, "notes_on_the_results": {"notes": ["Within 1.5 eV of the Fermi level the density of states, per eV and atom and averaged over about 0.1 eV, is highest (1.61) at +0.50 eV. It stays above half of that from +0.08 to +0.97 eV. Within 1.5 eV of the Fermi level it is lowest (0.41) at +1.20 eV.", "The remaining notes are on the crystal's structure and ground state.", "The magnetic order is undecided, since the lowest states are too close to rank with confidence. DFT often gives a metal weak moments that the real one lacks, so this one's may not be real."]}, "run_times": {"this_property": ["Our DFT code, r²SCAN single point with density of states (32 atoms, 112 k-points, 637-point k-mesh for the density of states, spin-polarised): 8.7 min on 16 vCPUs (AMD EPYC)."]}}